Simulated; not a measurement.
{"material": "amorphous Sn₀.₆Si₀.₄O₂ on GaN", "family": "amorphous insulators on GaN and silicon carbide", "design": {"channel": "GaN", "host": "Sn", "guest": "Si", "share": 0.4, "nitrogen": 0}, "what": "one periodic stack of amorphous Sn₀.₆Si₀.₄O₂ and GaN(0001), with two interfaces", "formula": "Ga120Sn24H18N120O89Si16", "method": "Quenched from the melt with the learned potential PET-MAD, and partly relaxed in r²SCAN with the channel's inner planes held. The barriers use this stack's line-up, HSE06 edges for the channel, and dielectric-dependent PBE0 edges for the vibrating glass. The channel is two mirrored halves, whose backs are capped with hydrogen and face each other across a gap.", "check_against_measurements": {"summary": "Barriers for holes were compared with 18 photoemission values from three groups, mostly of simple oxides on GaN. A change of insulator within one group's values was 0.63 eV off, against 1.03 eV for predicting no change, but among the metal oxides alone it was hardly better than predicting no change. Barriers for electrons failed the same check (1.6 eV off, no better than no change), and oxynitrides, the interface's own dipole and the other properties are unchecked.", "properties": {"barrier for holes": {"bar": "missed, with an error in a change of 0.63 eV, where 0.5 was allowed and predicting no change gives 1.03", "least_change_taken_as_resolved": "0.65 eV"}}, "failed": {"barrier for electrons": "an error in a change of 1.63 eV, against a bar of 0.50 and 1.60 for predicting no change"}}, "known_limit": "Against 12 measured cases on GaN and SiC, ten of this method's conduction edges were within about 0.8 eV, as often high as low. MgO's was about 3 eV too low, and that of an oxide of Al and Ti 1.5 eV too high. So a change in the barrier for electrons between insulators was no better than predicting none.", "caveats": ["By our own rule, a cell is partly crystallised if its cations' strongest Bragg peak is over half a perfect crystal's. Glassy ones have 0.15 to 0.4 of it, and some lie between.", "The hybrid's gaps of these glasses can miss those of real films by about 2 eV either way. Silica's is 9.9 eV against a measured 8.9 (Afanas'ev and Stesmans, 2000), and MgO's barriers on GaN are 2.3 eV for holes and 0.1 for electrons, against a measured 1.2 and 2.8 (Supardan and colleagues, 2019)."], "quench_ps": 14.1, "partly_crystallised": false, "strongest_bragg_peak_of_the_cations": 0.211, "barriers_ev": {"electrons": -0.483, "holes": 2.113}, "r2scan_gap_at_one_k_point_ev": 1.748, "largest_force_left_ev_angstrom": 0.038, "structure_from_learned_potential": {"lattice_angstrom": [[9.567, 5.524, 0.0], [-9.567, 5.524, 0.0], [0.0, 0.0, 49.578]], "sites_fractional": [["Ga", 0.9982, 0.4991, 0.5633], ["Ga", 0.1678, 0.831, 0.5653], ["Ga", 0.0029, 0.9992, 0.5624], ["Ga", 0.1675, 0.336, 0.5674], ["Ga", 0.3309, 0.663, 0.5665], ["Ga", 0.3328, 0.1638, 0.5652], ["Ga", 0.4964, 0.4935, 0.5677], ["Ga", 0.6676, 0.8258, 0.5667], ["Ga", 0.5008, 0.9982, 0.5676], ["Ga", 0.6656, 0.3342, 0.5656], ["Ga", 0.8392, 0.6649, 0.5682], ["Ga", 0.831, 0.1609, 0.5655], ["N", 0.1669, 0.6657, 0.5518], ["N", 0.3379, 1.0, 0.5528], ["N", 0.1677, 0.1706, 0.5528], ["N", 0.3328, 0.4977, 0.5528], ["N", 0.5013, 0.8304, 0.5546], ["N", 0.4976, 0.3297, 0.5526], ["N", 0.6673, 0.6593, 0.5544], ["N", 0.8321, 0.997, 0.5525], ["N", 0.6681, 0.1662, 0.5538], ["N", 0.8318, 0.4978, 0.5522], ["N", 0.0022, 0.8334, 0.5519], ["N", 0.9974, 0.3268, 0.5534], ["Ga", 0.1674, 0.6672, 0.5132], ["Ga", 0.3343, 0.0001, 0.5138], ["Ga", 0.1675, 0.1684, 0.5135], ["Ga", 0.3335, 0.4997, 0.514], ["Ga", 0.5, 0.8328, 0.5146], ["Ga", 0.4996, 0.3334, 0.5137], ["Ga", 0.6669, 0.6649, 0.5147], ["Ga", 0.8325, 0.9994, 0.5133], ["Ga", 0.6666, 0.1668, 0.514], ["Ga", 0.8328, 0.5003, 0.5135], ["Ga", 0.0, 0.8322, 0.5133], ["Ga", 0.0001, 0.332, 0.5137], ["N", 0.0, 0.5, 0.5006], ["N", 0.1667, 0.8333, 0.5006], ["N", 0.0, 0.0, 0.5006], ["N", 0.1667, 0.3333, 0.5006], ["N", 0.3333, 0.6667, 0.5006], ["N", 0.3333, 0.1667, 0.5006], ["N", 0.5, 0.5, 0.5006], ["N", 0.6667, 0.8333, 0.5006], ["N", 0.5, 0.0, 0.5006], ["N", 0.6667, 0.3333, 0.5006], ["N", 0.8333, 0.6667, 0.5006], ["N", 0.8333, 0.1667, 0.5006], ["Ga", 0.0, 0.5, 0.4612], ["Ga", 0.1667, 0.8333, 0.4612], ["Ga", 0.0, 0.0, 0.4612], ["Ga", 0.1667, 0.3333, 0.4612], ["Ga", 0.3333, 0.6667, 0.4612], ["Ga", 0.3333, 0.1667, 0.4612], ["Ga", 0.5, 0.5, 0.4612], ["Ga", 0.6667, 0.8333, 0.4612], ["Ga", 0.5, 0.0, 0.4612], ["Ga", 0.6667, 0.3333, 0.4612], ["Ga", 0.8333, 0.6667, 0.4612], ["Ga", 0.8333, 0.1667, 0.4612], ["N", 0.1667, 0.6667, 0.4482], ["N", 0.3333, 1.0, 0.4482], ["N", 0.1667, 0.1667, 0.4482], ["N", 0.3333, 0.5, 0.4482], ["N", 0.5, 0.8333, 0.4482], ["N", 0.5, 0.3333, 0.4482], ["N", 0.6667, 0.6667, 0.4482], ["N", 0.8333, 1.0, 0.4482], ["N", 0.6667, 0.1667, 0.4482], ["N", 0.8333, 0.5, 0.4482], ["N", 0.0, 0.8333, 0.4482], ["N", 1.0, 0.3333, 0.4482], ["Ga", 0.1667, 0.6667, 0.4088], ["Ga", 0.3333, 1.0, 0.4088], ["Ga", 0.1667, 0.1667, 0.4088], ["Ga", 0.3333, 0.5, 0.4088], ["Ga", 0.5, 0.8333, 0.4088], ["Ga", 0.5, 0.3333, 0.4088], ["Ga", 0.6667, 0.6667, 0.4088], ["Ga", 0.8333, 1.0, 0.4088], ["Ga", 0.6667, 0.1667, 0.4088], ["Ga", 0.8333, 0.5, 0.4088], ["Ga", 0.0, 0.8333, 0.4088], ["Ga", 1.0, 0.3333, 0.4088], ["N", 0.0, 0.5, 0.3959], ["N", 0.1667, 0.8333, 0.3959], ["N", 0.0, 0.0, 0.3959], ["N", 0.1667, 0.3333, 0.3959], ["N", 0.3333, 0.6667, 0.3959], ["N", 0.3333, 0.1667, 0.3959], ["N", 0.5, 0.5, 0.3959], ["N", 0.6667, 0.8333, 0.3959], ["N", 0.5, 0.0, 0.3959], ["N", 0.6667, 0.3333, 0.3959], ["N", 0.8333, 0.6667, 0.3959], ["N", 0.8333, 0.1667, 0.3959], ["Ga", 0.0, 0.5, 0.3564], ["Ga", 0.1667, 0.8333, 0.3564], ["Ga", 0.0, 0.0, 0.3564], ["Ga", 0.1667, 0.3333, 0.3564], ["Ga", 0.3333, 0.6667, 0.3564], ["Ga", 0.3333, 0.1667, 0.3564], ["Ga", 0.5, 0.5, 0.3564], ["Ga", 0.6667, 0.8333, 0.3564], ["Ga", 0.5, 0.0, 0.3564], ["Ga", 0.6667, 0.3333, 0.3564], ["Ga", 0.8333, 0.6667, 0.3564], ["Ga", 0.8333, 0.1667, 0.3564], ["N", 0.1667, 0.6667, 0.3435], ["N", 0.3333, 1.0, 0.3435], ["N", 0.1667, 0.1667, 0.3435], ["N", 0.3333, 0.5, 0.3435], ["N", 0.5, 0.8333, 0.3435], ["N", 0.5, 0.3333, 0.3435], ["N", 0.6667, 0.6667, 0.3435], ["N", 0.8333, 1.0, 0.3435], ["N", 0.6667, 0.1667, 0.3435], ["N", 0.8333, 0.5, 0.3435], ["N", 0.0, 0.8333, 0.3435], ["N", 1.0, 0.3333, 0.3435], ["H", 0.3333, 1.0, 0.3229], ["H", 0.1667, 0.1667, 0.3229], ["H", 0.3333, 0.5, 0.3229], ["H", 0.5, 0.8333, 0.3229], ["H", 0.6667, 0.6667, 0.3229], ["H", 0.6667, 0.1667, 0.3229], ["H", 0.8333, 0.5, 0.3229], ["H", 0.0, 0.8333, 0.3229], ["H", 1.0, 0.3333, 0.3229], ["Ga", 0.9993, 0.4992, 0.0035], ["Ga", 0.1591, 0.8253, 0.0006], ["Ga", 0.9978, 0.003, 0.9979], ["Ga", 0.164, 0.3349, 0.9965], ["Ga", 0.3329, 0.6647, 0.001], ["Ga", 0.3317, 0.1632, 0.9989], ["Ga", 0.5028, 0.4975, 0.9983], ["Ga", 0.665, 0.8338, 0.0004], ["Ga", 0.4955, 0.9976, 0.0002], ["Ga", 0.6661, 0.3321, 0.0006], ["Ga", 0.8347, 0.6658, 0.0007], ["Ga", 0.8283, 0.1672, 0.002], ["N", 0.1663, 0.664, 0.0147], ["N", 0.3265, 0.9939, 0.0129], ["N", 0.1667, 0.1693, 0.011], ["N", 0.3335, 0.4954, 0.0115], ["N", 0.4987, 0.8338, 0.0134], ["N", 0.4985, 0.3295, 0.0127], ["N", 0.667, 0.667, 0.0124], ["N", 0.8319, 0.0014, 0.0131], ["N", 0.6602, 0.1635, 0.0136], ["N", 0.8304, 0.4984, 0.0146], ["N", 0.9981, 0.8367, 0.0125], ["N", 0.0, 0.3312, 0.0136], ["Ga", 0.1673, 0.6669, 0.0531], ["Ga", 0.3324, 0.9995, 0.052], ["Ga", 0.1668, 0.1675, 0.0509], ["Ga", 0.333, 0.4983, 0.0513], ["Ga", 0.5, 0.8338, 0.0524], ["Ga", 0.4996, 0.3328, 0.0519], ["Ga", 0.6664, 0.6664, 0.0519], ["Ga", 0.8337, 0.9999, 0.0521], ["Ga", 0.6655, 0.1662, 0.0527], ["Ga", 0.8325, 0.4997, 0.0531], ["Ga", 1.0, 0.8345, 0.0519], ["Ga", 0.0012, 0.3329, 0.0525], ["N", 0.0, 0.5, 0.0653], ["N", 0.1667, 0.8333, 0.0653], ["N", 0.0, 0.0, 0.0653], ["N", 0.1667, 0.3333, 0.0653], ["N", 0.3333, 0.6667, 0.0653], ["N", 0.3333, 0.1667, 0.0653], ["N", 0.5, 0.5, 0.0653], ["N", 0.6667, 0.8333, 0.0653], ["N", 0.5, 0.0, 0.0653], ["N", 0.6667, 0.3333, 0.0653], ["N", 0.8333, 0.6667, 0.0653], ["N", 0.8333, 0.1667, 0.0653], ["Ga", 0.0, 0.5, 0.1048], ["Ga", 0.1667, 0.8333, 0.1048], ["Ga", 0.0, 0.0, 0.1048], ["Ga", 0.1667, 0.3333, 0.1048], ["Ga", 0.3333, 0.6667, 0.1048], ["Ga", 0.3333, 0.1667, 0.1048], ["Ga", 0.5, 0.5, 0.1048], ["Ga", 0.6667, 0.8333, 0.1048], ["Ga", 0.5, 0.0, 0.1048], ["Ga", 0.6667, 0.3333, 0.1048], ["Ga", 0.8333, 0.6667, 0.1048], ["Ga", 0.8333, 0.1667, 0.1048], ["N", 0.1667, 0.6667, 0.1177], ["N", 0.3333, 1.0, 0.1177], ["N", 0.1667, 0.1667, 0.1177], ["N", 0.3333, 0.5, 0.1177], ["N", 0.5, 0.8333, 0.1177], ["N", 0.5, 0.3333, 0.1177], ["N", 0.6667, 0.6667, 0.1177], ["N", 0.8333, 1.0, 0.1177], ["N", 0.6667, 0.1667, 0.1177], ["N", 0.8333, 0.5, 0.1177], ["N", 0.0, 0.8333, 0.1177], ["N", 1.0, 0.3333, 0.1177], ["Ga", 0.1667, 0.6667, 0.1572], ["Ga", 0.3333, 1.0, 0.1572], ["Ga", 0.1667, 0.1667, 0.1572], ["Ga", 0.3333, 0.5, 0.1572], ["Ga", 0.5, 0.8333, 0.1572], ["Ga", 0.5, 0.3333, 0.1572], ["Ga", 0.6667, 0.6667, 0.1572], ["Ga", 0.8333, 1.0, 0.1572], ["Ga", 0.6667, 0.1667, 0.1572], ["Ga", 0.8333, 0.5, 0.1572], ["Ga", 0.0, 0.8333, 0.1572], ["Ga", 1.0, 0.3333, 0.1572], ["N", 0.0, 0.5, 0.1701], ["N", 0.1667, 0.8333, 0.1701], ["N", 0.0, 0.0, 0.1701], ["N", 0.1667, 0.3333, 0.1701], ["N", 0.3333, 0.6667, 0.1701], ["N", 0.3333, 0.1667, 0.1701], ["N", 0.5, 0.5, 0.1701], ["N", 0.6667, 0.8333, 0.1701], ["N", 0.5, 0.0, 0.1701], ["N", 0.6667, 0.3333, 0.1701], ["N", 0.8333, 0.6667, 0.1701], ["N", 0.8333, 0.1667, 0.1701], ["Ga", 0.0, 0.5, 0.2095], ["Ga", 0.1667, 0.8333, 0.2095], ["Ga", 0.0, 0.0, 0.2095], ["Ga", 0.1667, 0.3333, 0.2095], ["Ga", 0.3333, 0.6667, 0.2095], ["Ga", 0.3333, 0.1667, 0.2095], ["Ga", 0.5, 0.5, 0.2095], ["Ga", 0.6667, 0.8333, 0.2095], ["Ga", 0.5, 0.0, 0.2095], ["Ga", 0.6667, 0.3333, 0.2095], ["Ga", 0.8333, 0.6667, 0.2095], ["Ga", 0.8333, 0.1667, 0.2095], ["N", 0.1667, 0.6667, 0.2225], ["N", 0.3333, 1.0, 0.2225], ["N", 0.1667, 0.1667, 0.2225], ["N", 0.3333, 0.5, 0.2225], ["N", 0.5, 0.8333, 0.2225], ["N", 0.5, 0.3333, 0.2225], ["N", 0.6667, 0.6667, 0.2225], ["N", 0.8333, 1.0, 0.2225], ["N", 0.6667, 0.1667, 0.2225], ["N", 0.8333, 0.5, 0.2225], ["N", 0.0, 0.8333, 0.2225], ["N", 1.0, 0.3333, 0.2225], ["H", 0.3333, 1.0, 0.243], ["H", 0.1667, 0.1667, 0.243], ["H", 0.3333, 0.5, 0.243], ["H", 0.5, 0.8333, 0.243], ["H", 0.6667, 0.6667, 0.243], ["H", 0.6667, 0.1667, 0.243], ["H", 0.8333, 0.5, 0.243], ["H", 0.0, 0.8333, 0.243], ["H", 1.0, 0.3333, 0.243], ["Sn", 0.3417, 0.3181, 0.6258], ["O", 0.9547, 0.4949, 0.7371], ["Sn", 0.3125, 0.791, 0.9424], ["O", 0.7225, 0.236, 0.7362], ["O", 0.6338, 0.9658, 0.6489], ["O", 0.5668, 0.0383, 0.8213], ["O", 0.3057, 0.9451, 0.9244], ["O", 0.3564, 0.8174, 0.878], ["O", 0.5918, 0.4397, 0.9024], ["O", 0.0173, 0.4793, 0.8286], ["O", 0.8237, 0.1982, 0.9648], ["O", 0.9055, 0.6889, 0.6019], ["Si", 0.1601, 0.1648, 0.889], ["O", 0.3173, 0.2243, 0.9006], ["O", 0.3198, 0.2261, 0.7053], ["Sn", 0.9501, 0.147, 0.9411], ["Sn", 0.9884, 0.685, 0.7501], ["Si", 0.8456, 0.3564, 0.9493], ["O", 0.909, 0.9665, 0.7411], ["Sn", 0.6827, 0.5167, 0.94], ["O", 0.2962, 0.15, 0.602], ["O", 0.1908, 0.818, 0.7443], ["O", 0.1685, 0.5084, 0.8815], ["O", 0.8049, 0.9644, 0.9187], ["O", 0.6395, 0.4454, 0.7066], ["Si", 0.408, 0.0775, 0.9433], ["O", 0.1161, 0.5481, 0.6436], ["Si", 0.8766, 0.7708, 0.8387], ["O", 0.1029, 0.7411, 0.8615], ["O", 0.826, 0.44, 0.8762], ["O", 0.9027, 0.7575, 0.7777], ["O", 0.6717, 0.3421, 0.8257], ["Sn", 0.0313, 0.2712, 0.7792], ["Si", 0.8243, 0.3713, 0.7528], ["O", 0.1306, 0.6204, 0.9264], ["O", 0.1653, 0.2038, 0.8574], ["Sn", 0.4837, 0.1535, 0.8303], ["O", 0.4703, 0.4741, 0.6039], ["O", 0.9293, 0.3167, 0.9247], ["O", 0.6375, 0.6844, 0.7434], ["Sn", 0.7504, 0.9333, 0.674], ["O", 0.2833, 0.3803, 0.6588], ["O", 0.5348, 0.0202, 0.6038], ["O", 0.5189, 0.1139, 0.6943], ["Si", 0.2675, 0.8359, 0.8541], ["O", 0.3334, 0.6592, 0.9646], ["O", 0.7538, 0.4474, 0.77], ["Sn", 0.5798, 0.0498, 0.7256], ["O", 0.6922, 0.9371, 0.7776], ["O", 0.8306, 0.7392, 0.8706], ["O", 0.1965, 0.8475, 0.6014], ["Sn", 0.4017, 0.6733, 0.888], ["O", 0.0535, 0.805, 0.6498], ["Si", 0.5843, 0.6813, 0.8359], ["O", 0.2964, 0.7726, 0.8255], ["O", 0.0901, 0.2343, 0.9085], ["Sn", 0.8521, 0.4707, 0.8053], ["O", 0.5226, 0.3169, 0.6484], ["Sn", 0.7158, 0.6442, 0.7116], ["Sn", 0.5151, 0.8803, 0.7971], ["Si", 0.1572, 0.5066, 0.6149], ["O", 0.9775, 0.4901, 0.9664], ["O", 0.0113, 0.4885, 0.5998], ["O", 0.5281, 0.4881, 0.9624], ["O", 0.85, 0.4898, 0.9289], ["Sn", 0.7781, 0.8255, 0.7675], ["O", 0.7467, 0.7808, 0.8245], ["O", 0.6627, 0.8561, 0.9644], ["Sn", 0.0212, 0.5407, 0.8674], ["O", 0.3539, 0.5255, 0.9148], ["O", 0.6953, 0.337, 0.9632], ["O", 0.9999, 0.0072, 0.6008], ["O", 0.8559, 0.6488, 0.9641], ["Si", 0.3425, 0.8411, 0.749], ["O", 0.0659, 0.0001, 0.8928], ["Si", 0.4788, 0.2712, 0.8985], ["O", 0.4896, 0.6989, 0.813], ["Sn", 0.6819, 0.4675, 0.8586], ["O", 0.9924, 0.7462, 0.9207], ["O", 0.3417, 0.739, 0.774], ["O", 0.0226, 0.9017, 0.8313], ["O", 0.6985, 0.2204, 0.6392], ["O", 0.1634, 0.3598, 0.6062], ["O", 0.5177, 0.1932, 0.9217], ["Si", 0.6759, 0.353, 0.6328], ["O", 0.9869, 0.1054, 0.6941], ["Si", 0.6587, 0.8302, 0.933], ["O", 0.3099, 0.9971, 0.8492], ["O", 0.0345, 0.6234, 0.7867], ["Si", 0.849, 0.9744, 0.6142], ["O", 0.892, 0.9852, 0.6455], ["O", 0.3442, 0.1476, 0.9625], ["O", 0.2968, 0.6338, 0.6022], ["Sn", 0.5025, 0.2782, 0.689], ["O", 0.1991, 0.4432, 0.7893], ["O", 0.4672, 0.9928, 0.7629], ["Sn", 0.1575, 0.0979, 0.8249], ["O", 0.5634, 0.7379, 0.8647], ["O", 0.8476, 0.6118, 0.8314], ["Si", 0.9951, 0.6436, 0.9446], ["Si", 0.659, 0.0748, 0.6249], ["O", 0.8022, 0.4874, 0.6468], ["O", 0.5215, 0.2587, 0.8673], ["Sn", 0.9866, 0.6236, 0.6306], ["Sn", 0.1523, 0.442, 0.9228], ["O", 0.0351, 0.121, 0.7984], ["O", 0.4322, 0.8476, 0.7223], ["O", 0.7184, 0.8368, 0.6025], ["O", 0.4691, 0.993, 0.9626], ["O", 0.3456, 0.1811, 0.8097], ["Sn", 0.1382, 0.9571, 0.6232], ["O", 0.1265, 0.328, 0.959], ["O", 0.2145, 0.1189, 0.649], ["O", 0.5554, 0.5236, 0.8417], ["O", 0.513, 0.809, 0.92], ["O", 0.8088, 0.1028, 0.6067], ["Sn", 0.1907, 0.6061, 0.802], ["Sn", 0.8989, 0.8381, 0.9059], ["O", 0.7038, 0.7105, 0.9241], ["O", 0.1324, 0.7668, 0.9648], ["O", 0.9142, 0.7234, 0.7172], ["O", 0.6806, 0.7402, 0.6819], ["O", 0.9913, 0.2342, 0.7401], ["Sn", 0.1783, 0.2081, 0.6799], ["Si", 0.9135, 0.0887, 0.724], ["O", 0.9839, 0.0139, 0.9614], ["O", 0.8791, 0.3199, 0.7812], ["O", 0.6562, 0.3582, 0.6013], ["O", 0.7512, 0.0318, 0.71]]}, "structure_after_r2scan": {"lattice_angstrom": [[9.567, 5.524, 0.0], [-9.567, 5.524, 0.0], [0.0, 0.0, 49.578]], "sites_fractional": [["Ga", 0.9974, 0.4999, 0.563], ["Ga", 0.1669, 0.8319, 0.5653], ["Ga", 0.0007, 0.9998, 0.5628], ["Ga", 0.1664, 0.3372, 0.5671], ["Ga", 0.3303, 0.664, 0.5663], ["Ga", 0.3315, 0.1642, 0.5654], ["Ga", 0.4959, 0.4941, 0.5675], ["Ga", 0.6658, 0.8257, 0.5665], ["Ga", 0.5001, 0.9991, 0.5673], ["Ga", 0.6648, 0.3352, 0.5656], ["Ga", 0.8377, 0.665, 0.5679], ["Ga", 0.8294, 0.1615, 0.5652], ["N", 0.1663, 0.6668, 0.5518], ["N", 0.3363, 0.0003, 0.5531], ["N", 0.166, 0.1708, 0.5531], ["N", 0.3321, 0.4985, 0.5529], ["N", 0.5004, 0.8314, 0.5544], ["N", 0.4965, 0.3297, 0.5527], ["N", 0.6662, 0.6599, 0.5543], ["N", 0.8308, 0.9976, 0.5526], ["N", 0.6672, 0.167, 0.5537], ["N", 0.8311, 0.4985, 0.5521], ["N", 0.001, 0.8343, 0.5522], ["N", 0.9967, 0.3277, 0.5534], ["Ga", 0.1674, 0.6675, 0.5132], ["Ga", 0.3341, 0.0002, 0.5138], ["Ga", 0.1673, 0.1684, 0.5135], ["Ga", 0.3335, 0.4998, 0.5139], ["Ga", 0.4999, 0.8329, 0.5144], ["Ga", 0.4994, 0.3334, 0.5137], ["Ga", 0.6667, 0.665, 0.5146], ["Ga", 0.8325, 0.9995, 0.5132], ["Ga", 0.6665, 0.167, 0.5139], ["Ga", 0.8326, 0.5004, 0.5134], ["Ga", 0.9999, 0.8324, 0.5134], ["Ga", 0.0001, 0.3321, 0.5136], ["N", 0.0, 0.5, 0.5006], ["N", 0.1667, 0.8333, 0.5006], ["N", 0.0, 0.0, 0.5006], ["N", 0.1667, 0.3333, 0.5006], ["N", 0.3333, 0.6667, 0.5006], ["N", 0.3333, 0.1667, 0.5006], ["N", 0.5, 0.5, 0.5006], ["N", 0.6667, 0.8333, 0.5006], ["N", 0.5, 0.0, 0.5006], ["N", 0.6667, 0.3333, 0.5006], ["N", 0.8333, 0.6667, 0.5006], ["N", 0.8333, 0.1667, 0.5006], ["Ga", 0.0, 0.5, 0.4612], ["Ga", 0.1667, 0.8333, 0.4612], ["Ga", 0.0, 0.0, 0.4612], ["Ga", 0.1667, 0.3333, 0.4612], ["Ga", 0.3333, 0.6667, 0.4612], ["Ga", 0.3333, 0.1667, 0.4612], ["Ga", 0.5, 0.5, 0.4612], ["Ga", 0.6667, 0.8333, 0.4612], ["Ga", 0.5, 0.0, 0.4612], ["Ga", 0.6667, 0.3333, 0.4612], ["Ga", 0.8333, 0.6667, 0.4612], ["Ga", 0.8333, 0.1667, 0.4612], ["N", 0.1667, 0.6667, 0.4482], ["N", 0.3333, 1.0, 0.4482], ["N", 0.1667, 0.1667, 0.4482], ["N", 0.3333, 0.5, 0.4482], ["N", 0.5, 0.8333, 0.4482], ["N", 0.5, 0.3333, 0.4482], ["N", 0.6667, 0.6667, 0.4482], ["N", 0.8333, 1.0, 0.4482], ["N", 0.6667, 0.1667, 0.4482], ["N", 0.8333, 0.5, 0.4482], ["N", 0.0, 0.8333, 0.4482], ["N", 1.0, 0.3333, 0.4482], ["Ga", 0.1667, 0.6667, 0.4088], ["Ga", 0.3333, 1.0, 0.4088], ["Ga", 0.1667, 0.1667, 0.4088], ["Ga", 0.3333, 0.5, 0.4088], ["Ga", 0.5, 0.8333, 0.4088], ["Ga", 0.5, 0.3333, 0.4088], ["Ga", 0.6667, 0.6667, 0.4088], ["Ga", 0.8333, 1.0, 0.4088], ["Ga", 0.6667, 0.1667, 0.4088], ["Ga", 0.8333, 0.5, 0.4088], ["Ga", 0.0, 0.8333, 0.4088], ["Ga", 1.0, 0.3333, 0.4088], ["N", 0.0, 0.5, 0.3959], ["N", 0.1667, 0.8333, 0.3959], ["N", 0.0, 0.0, 0.3959], ["N", 0.1667, 0.3333, 0.3959], ["N", 0.3333, 0.6667, 0.3959], ["N", 0.3333, 0.1667, 0.3959], ["N", 0.5, 0.5, 0.3959], ["N", 0.6667, 0.8333, 0.3959], ["N", 0.5, 0.0, 0.3959], ["N", 0.6667, 0.3333, 0.3959], ["N", 0.8333, 0.6667, 0.3959], ["N", 0.8333, 0.1667, 0.3959], ["Ga", 0.0, 0.5, 0.3564], ["Ga", 0.1667, 0.8333, 0.3564], ["Ga", 0.0, 0.0, 0.3564], ["Ga", 0.1667, 0.3333, 0.3564], ["Ga", 0.3333, 0.6667, 0.3564], ["Ga", 0.3333, 0.1667, 0.3564], ["Ga", 0.5, 0.5, 0.3564], ["Ga", 0.6667, 0.8333, 0.3564], ["Ga", 0.5, 0.0, 0.3564], ["Ga", 0.6667, 0.3333, 0.3564], ["Ga", 0.8333, 0.6667, 0.3564], ["Ga", 0.8333, 0.1667, 0.3564], ["N", 0.1667, 0.6667, 0.3435], ["N", 0.3333, 1.0, 0.3435], ["N", 0.1667, 0.1667, 0.3435], ["N", 0.3333, 0.5, 0.3435], ["N", 0.5, 0.8333, 0.3435], ["N", 0.5, 0.3333, 0.3435], ["N", 0.6667, 0.6667, 0.3435], ["N", 0.8333, 1.0, 0.3435], ["N", 0.6667, 0.1667, 0.3435], ["N", 0.8333, 0.5, 0.3435], ["N", 0.0, 0.8333, 0.3435], ["N", 1.0, 0.3333, 0.3435], ["H", 0.3333, 1.0, 0.3229], ["H", 0.1667, 0.1667, 0.3229], ["H", 0.3333, 0.5, 0.3229], ["H", 0.5, 0.8333, 0.3229], ["H", 0.6667, 0.6667, 0.3229], ["H", 0.6667, 0.1667, 0.3229], ["H", 0.8333, 0.5, 0.3229], ["H", 0.0, 0.8333, 0.3229], ["H", 1.0, 0.3333, 0.3229], ["Ga", 0.0016, 0.5014, 0.0036], ["Ga", 0.1617, 0.828, 0.001], ["Ga", 0.0001, 0.0054, 0.998], ["Ga", 0.167, 0.3371, 0.9972], ["Ga", 0.335, 0.6663, 0.0009], ["Ga", 0.3341, 0.1653, 0.9989], ["Ga", 0.5055, 0.4997, 0.9983], ["Ga", 0.6673, 0.8361, 0.0004], ["Ga", 0.4977, 0.9999, 0.0006], ["Ga", 0.6687, 0.3344, 0.0005], ["Ga", 0.8372, 0.6684, 0.0009], ["Ga", 0.8307, 0.1695, 0.0018], ["N", 0.1686, 0.6662, 0.0146], ["N", 0.3289, 0.9963, 0.0129], ["N", 0.1692, 0.1712, 0.0111], ["N", 0.3364, 0.498, 0.0115], ["N", 0.5006, 0.8355, 0.0132], ["N", 0.5009, 0.3315, 0.0125], ["N", 0.6693, 0.6693, 0.0123], ["N", 0.8343, 0.0039, 0.0129], ["N", 0.663, 0.1659, 0.0134], ["N", 0.8329, 0.5007, 0.0145], ["N", 0.0006, 0.8392, 0.0125], ["N", 0.0021, 0.3335, 0.0135], ["Ga", 0.1675, 0.6671, 0.0532], ["Ga", 0.3326, 0.9998, 0.0522], ["Ga", 0.1671, 0.1676, 0.0512], ["Ga", 0.3335, 0.4988, 0.0515], ["Ga", 0.5002, 0.8339, 0.0524], ["Ga", 0.4999, 0.333, 0.0519], ["Ga", 0.6667, 0.6667, 0.052], ["Ga", 0.8339, 0.0003, 0.0522], ["Ga", 0.6659, 0.1666, 0.0527], ["Ga", 0.8326, 0.5, 0.0531], ["Ga", 0.0002, 0.8348, 0.0521], ["Ga", 0.0012, 0.3331, 0.0526], ["N", 0.0, 0.5, 0.0653], ["N", 0.1667, 0.8333, 0.0653], ["N", 0.0, 0.0, 0.0653], ["N", 0.1667, 0.3333, 0.0653], ["N", 0.3333, 0.6667, 0.0653], ["N", 0.3333, 0.1667, 0.0653], ["N", 0.5, 0.5, 0.0653], ["N", 0.6667, 0.8333, 0.0653], ["N", 0.5, 0.0, 0.0653], ["N", 0.6667, 0.3333, 0.0653], ["N", 0.8333, 0.6667, 0.0653], ["N", 0.8333, 0.1667, 0.0653], ["Ga", 0.0, 0.5, 0.1048], ["Ga", 0.1667, 0.8333, 0.1048], ["Ga", 0.0, 0.0, 0.1048], ["Ga", 0.1667, 0.3333, 0.1048], ["Ga", 0.3333, 0.6667, 0.1048], ["Ga", 0.3333, 0.1667, 0.1048], ["Ga", 0.5, 0.5, 0.1048], ["Ga", 0.6667, 0.8333, 0.1048], ["Ga", 0.5, 0.0, 0.1048], ["Ga", 0.6667, 0.3333, 0.1048], ["Ga", 0.8333, 0.6667, 0.1048], ["Ga", 0.8333, 0.1667, 0.1048], ["N", 0.1667, 0.6667, 0.1177], ["N", 0.3333, 1.0, 0.1177], ["N", 0.1667, 0.1667, 0.1177], ["N", 0.3333, 0.5, 0.1177], ["N", 0.5, 0.8333, 0.1177], ["N", 0.5, 0.3333, 0.1177], ["N", 0.6667, 0.6667, 0.1177], ["N", 0.8333, 1.0, 0.1177], ["N", 0.6667, 0.1667, 0.1177], ["N", 0.8333, 0.5, 0.1177], ["N", 0.0, 0.8333, 0.1177], ["N", 1.0, 0.3333, 0.1177], ["Ga", 0.1667, 0.6667, 0.1572], ["Ga", 0.3333, 1.0, 0.1572], ["Ga", 0.1667, 0.1667, 0.1572], ["Ga", 0.3333, 0.5, 0.1572], ["Ga", 0.5, 0.8333, 0.1572], ["Ga", 0.5, 0.3333, 0.1572], ["Ga", 0.6667, 0.6667, 0.1572], ["Ga", 0.8333, 1.0, 0.1572], ["Ga", 0.6667, 0.1667, 0.1572], ["Ga", 0.8333, 0.5, 0.1572], ["Ga", 0.0, 0.8333, 0.1572], ["Ga", 1.0, 0.3333, 0.1572], ["N", 0.0, 0.5, 0.1701], ["N", 0.1667, 0.8333, 0.1701], ["N", 0.0, 0.0, 0.1701], ["N", 0.1667, 0.3333, 0.1701], ["N", 0.3333, 0.6667, 0.1701], ["N", 0.3333, 0.1667, 0.1701], ["N", 0.5, 0.5, 0.1701], ["N", 0.6667, 0.8333, 0.1701], ["N", 0.5, 0.0, 0.1701], ["N", 0.6667, 0.3333, 0.1701], ["N", 0.8333, 0.6667, 0.1701], ["N", 0.8333, 0.1667, 0.1701], ["Ga", 0.0, 0.5, 0.2095], ["Ga", 0.1667, 0.8333, 0.2095], ["Ga", 0.0, 0.0, 0.2095], ["Ga", 0.1667, 0.3333, 0.2095], ["Ga", 0.3333, 0.6667, 0.2095], ["Ga", 0.3333, 0.1667, 0.2095], ["Ga", 0.5, 0.5, 0.2095], ["Ga", 0.6667, 0.8333, 0.2095], ["Ga", 0.5, 0.0, 0.2095], ["Ga", 0.6667, 0.3333, 0.2095], ["Ga", 0.8333, 0.6667, 0.2095], ["Ga", 0.8333, 0.1667, 0.2095], ["N", 0.1667, 0.6667, 0.2225], ["N", 0.3333, 1.0, 0.2225], ["N", 0.1667, 0.1667, 0.2225], ["N", 0.3333, 0.5, 0.2225], ["N", 0.5, 0.8333, 0.2225], ["N", 0.5, 0.3333, 0.2225], ["N", 0.6667, 0.6667, 0.2225], ["N", 0.8333, 1.0, 0.2225], ["N", 0.6667, 0.1667, 0.2225], ["N", 0.8333, 0.5, 0.2225], ["N", 0.0, 0.8333, 0.2225], ["N", 1.0, 0.3333, 0.2225], ["H", 0.3333, 1.0, 0.243], ["H", 0.1667, 0.1667, 0.243], ["H", 0.3333, 0.5, 0.243], ["H", 0.5, 0.8333, 0.243], ["H", 0.6667, 0.6667, 0.243], ["H", 0.6667, 0.1667, 0.243], ["H", 0.8333, 0.5, 0.243], ["H", 0.0, 0.8333, 0.243], ["H", 1.0, 0.3333, 0.243], ["Sn", 0.332, 0.3219, 0.6251], ["O", 0.9564, 0.4932, 0.7377], ["Sn", 0.3172, 0.7984, 0.9428], ["O", 0.7233, 0.2337, 0.7393], ["O", 0.619, 0.9606, 0.6492], ["O", 0.5741, 0.0464, 0.8208], ["O", 0.3164, 0.9526, 0.9236], ["O", 0.3736, 0.827, 0.8753], ["O", 0.6017, 0.4475, 0.9022], ["O", 0.0305, 0.4899, 0.8297], ["O", 0.8312, 0.2063, 0.9645], ["O", 0.8895, 0.6823, 0.6026], ["Si", 0.1693, 0.1742, 0.8893], ["O", 0.3271, 0.2332, 0.9005], ["O", 0.322, 0.2279, 0.7049], ["Sn", 0.9589, 0.1563, 0.9411], ["Sn", 0.9919, 0.6845, 0.7501], ["Si", 0.8535, 0.3644, 0.9491], ["O", 0.9024, 0.9631, 0.7402], ["Sn", 0.6899, 0.5239, 0.9403], ["O", 0.2913, 0.1509, 0.6023], ["O", 0.1945, 0.8099, 0.7435], ["O", 0.183, 0.5185, 0.8818], ["O", 0.8135, 0.9732, 0.9188], ["O", 0.6361, 0.4465, 0.7078], ["Si", 0.4148, 0.0837, 0.9432], ["O", 0.1148, 0.5549, 0.6435], ["Si", 0.8862, 0.7785, 0.8392], ["O", 0.1156, 0.7497, 0.8609], ["O", 0.8386, 0.4487, 0.8762], ["O", 0.9131, 0.7654, 0.7775], ["O", 0.6844, 0.3495, 0.8267], ["Sn", 0.036, 0.2713, 0.78], ["Si", 0.8288, 0.3726, 0.7545], ["O", 0.138, 0.6282, 0.926], ["O", 0.1747, 0.2124, 0.8576], ["Sn", 0.4956, 0.1641, 0.8305], ["O", 0.4701, 0.4734, 0.6038], ["O", 0.9402, 0.3275, 0.9246], ["O", 0.6384, 0.6805, 0.746], ["Sn", 0.734, 0.9271, 0.6741], ["O", 0.2832, 0.3871, 0.659], ["O", 0.5286, 0.0195, 0.6037], ["O", 0.5232, 0.12, 0.6956], ["Si", 0.2787, 0.8456, 0.8529], ["O", 0.3358, 0.6631, 0.9643], ["O", 0.7626, 0.4532, 0.7716], ["Sn", 0.5818, 0.053, 0.7265], ["O", 0.6945, 0.9373, 0.779], ["O", 0.8428, 0.7483, 0.8712], ["O", 0.1833, 0.844, 0.6018], ["Sn", 0.4113, 0.6821, 0.8885], ["O", 0.0464, 0.8079, 0.6499], ["Si", 0.5927, 0.6858, 0.8367], ["O", 0.3049, 0.7873, 0.8232], ["O", 0.1009, 0.2446, 0.9088], ["Sn", 0.8641, 0.4784, 0.8066], ["O", 0.5216, 0.3195, 0.6486], ["Sn", 0.7134, 0.6445, 0.7133], ["Sn", 0.5158, 0.8825, 0.7978], ["Si", 0.156, 0.5122, 0.615], ["O", 0.9851, 0.4987, 0.9662], ["O", 0.0109, 0.4925, 0.5996], ["O", 0.534, 0.4937, 0.9623], ["O", 0.8573, 0.4979, 0.9288], ["Sn", 0.7827, 0.8283, 0.7686], ["O", 0.7545, 0.7862, 0.8251], ["O", 0.6689, 0.8616, 0.9644], ["Sn", 0.035, 0.5513, 0.8687], ["O", 0.365, 0.5346, 0.9153], ["O", 0.7028, 0.3447, 0.963], ["O", 0.9921, 0.0061, 0.6015], ["O", 0.8626, 0.6566, 0.964], ["Si", 0.3467, 0.8356, 0.7488], ["O", 0.0748, 0.0093, 0.893], ["Si", 0.488, 0.2785, 0.8987], ["O", 0.4941, 0.7037, 0.8148], ["Sn", 0.6929, 0.4761, 0.8596], ["O", 0.0013, 0.7541, 0.9206], ["O", 0.3487, 0.7339, 0.7735], ["O", 0.0316, 0.908, 0.8309], ["O", 0.6912, 0.2173, 0.64], ["O", 0.1637, 0.3639, 0.6066], ["O", 0.526, 0.2008, 0.9219], ["Si", 0.6737, 0.353, 0.633], ["O", 0.9917, 0.1159, 0.6947], ["Si", 0.6669, 0.8384, 0.933], ["O", 0.3178, 0.0066, 0.8485], ["O", 0.0424, 0.6285, 0.787], ["Si", 0.8402, 0.9714, 0.6148], ["O", 0.8778, 0.9776, 0.6464], ["O", 0.3488, 0.1516, 0.9624], ["O", 0.2962, 0.6373, 0.6021], ["Sn", 0.5048, 0.2818, 0.6888], ["O", 0.2028, 0.4452, 0.7894], ["O", 0.4656, 0.9881, 0.7634], ["Sn", 0.1706, 0.1042, 0.8259], ["O", 0.5746, 0.7388, 0.8661], ["O", 0.8566, 0.6197, 0.8319], ["Si", 0.0009, 0.6503, 0.9448], ["Si", 0.651, 0.0728, 0.6251], ["O", 0.8016, 0.4861, 0.6471], ["O", 0.5324, 0.265, 0.8677], ["Sn", 0.9826, 0.6271, 0.6304], ["Sn", 0.1648, 0.4522, 0.9242], ["O", 0.0467, 0.1256, 0.7992], ["O", 0.4407, 0.85, 0.7223], ["O", 0.7109, 0.8354, 0.6025], ["O", 0.4734, 0.9976, 0.9627], ["O", 0.3583, 0.1938, 0.8102], ["Sn", 0.1327, 0.9602, 0.6234], ["O", 0.1344, 0.3345, 0.9594], ["O", 0.2037, 0.1229, 0.6488], ["O", 0.5659, 0.5282, 0.8417], ["O", 0.5219, 0.8191, 0.9198], ["O", 0.8011, 0.1, 0.6076], ["Sn", 0.198, 0.6098, 0.802], ["Sn", 0.9088, 0.8479, 0.9066], ["O", 0.7118, 0.7186, 0.924], ["O", 0.1391, 0.7745, 0.9646], ["O", 0.9122, 0.7194, 0.7176], ["O", 0.6702, 0.7384, 0.6844], ["O", 0.991, 0.2329, 0.7413], ["Sn", 0.1805, 0.2166, 0.6804], ["Si", 0.9134, 0.091, 0.7239], ["O", 0.9914, 0.0226, 0.9612], ["O", 0.887, 0.324, 0.7828], ["O", 0.6558, 0.3557, 0.6014], ["O", 0.7513, 0.036, 0.7099]]}, "definitions": "The barrier for holes is the channel's valence edge less the insulator's, and that for electrons is the insulator's conduction edge less the channel's. By our own rule, the glass's valence edge passes over one filled level for every 20 anions, which in oxides usually puts it 0.2 to 0.7 eV under the highest, and with nitrogen can put it further. Its conduction edge passes over up to as many empty levels that are spread over fewer than ten atoms.", "run_times": ["r²SCAN and HSE06 on the channel's crystal (4 atoms): 11 s on 16 vCPUs (Intel Xeon).", "melt, quench and vibrations of the glass with PET-MAD, 6 runs (111 atoms): 2,092 to 2,720 s each on 4 vCPUs (AMD EPYC).", "r²SCAN relaxation of the glass in the DFT code, 6 runs (111 atoms): 182 to 500 s each on 16 vCPUs (AMD EPYC, Intel Xeon).", "levels of the glass in the DFT code, once with HSE06 and twice with dielectric-dependent PBE0, 6 runs (111 atoms): 338 to 710 s each on 16 vCPUs (AMD EPYC, Intel Xeon).", "melt and quench of the insulator on the channel with PET-MAD, 10 runs (297 atoms): 666 to 2,923 s each on 16 vCPUs (AMD EPYC, Intel Xeon).", "r²SCAN relaxation of the stack in the DFT code, 10 runs (387 atoms): 395 to 970 s each on 16 vCPUs (AMD EPYC, Intel Xeon)."]}